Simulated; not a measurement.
{"formula": "ScRhF6", "space_group": "R-3", "property": "point defect", "of": {"defect": "F vacancy"}, "method": {"name": "DD-RSH-CAM supercell at one k-point, with the atoms held where r²SCAN left them after a search in PBEsol, and corrected for its size", "program": "VASP 6.6.1, with our DFT code for the band gap and the permittivities, and pydefect 0.10.1 for the correction", "known_error": "Seven anion vacancies' levels were 0.2 eV from measured ones on average."}, "notes": ["Charges from +1 to −1 were calculated, in a supercell of 64 atoms whose images lie 10.2 Å apart. There, at one k-point, VASP relaxed seven defect structures with PBEsol, and then, with r²SCAN, the best at each charge that the defect held. A relaxation stops, often at its first step in the second functional, once it is predicted to gain under 4 meV more in the first or 8 meV in the second, and that gain is counted. One that runs out of steps may have up to 50 meV left. The size correction (after Kumagai and Oba) uses a static permittivity of 6.0 to 6.7 by axis.", "VASP then ran DD-RSH-CAM on three of the defect's structures and on the perfect cell, with the atoms held. Those are the states that were stable in r²SCAN or might become so, and the hybrid hasn't tested any other charge. The valence-band top is the perfect cell's highest level, moved by r²SCAN's step from its k-point to the true top, and the gap of 8.2 eV is DD-RSH-CAM's by our DFT code. DD-RSH-CAM's share of exact exchange falls from 100% at short range to 36% at long range, which is the inverse of the crystal's electronic permittivity, and is half way between at 0.3 Å. Where a band edge is made of d levels whose shell isn't full, DD-RSH-CAM's gap can be far too wide: by 1 to 3 eV in the monoxides from MnO to NiO (Liu et al., 2020, J. Phys.: Condens. Matter 32, 015502). In our tests it is 0.7 eV too wide in TiO₂, whose shell is empty, and in LiCoO₂, whose cobalt has no moment, it is 6.5 eV where HSE06 gives 4.2.", "The remaining notes are on the crystal's structure and ground state.", "In our tests on compounds of Rh, Ir, Pd, Pt or Au with oxygen or a halogen, the gap in r²SCAN was typically 30 to 50% narrower than HSE06's, which may itself be too wide."], "caution": "Some of these results are doubtful; see the notes after them.", "values": {"host_band_gap_eV": 8.21, "stable_charges": [1, 0, -1], "transition_levels": [{"charges": "+1/0", "above_valence_band_eV": 3.84, "below_conduction_band_eV": 4.37}, {"charges": "0/-1", "above_valence_band_eV": 7.07, "below_conduction_band_eV": 1.14}]}, "structure": {"cell": {"a": 5.121, "c": 13.945}, "sites": [["Sc", "3a", 0, 0, 0], ["Rh", "3b", 0, 0, 0.5], ["F", "18f", 0.0053, 0.3712, 0.2494]], "relaxed_in": "r²SCAN", "starting_structure": "a calculated one, made by putting other elements into a structure from the Materials Project or the Crystallography Open Database and relaxing it with the learned potential PET-OMat"}, "ground_state": {"method": "r²SCAN", "program": "our DFT code", "energy_above_hull_meV_per_atom": 22, "magnetic_order": "none"}, "notes_on_the_results": {"notes": ["As the Fermi level rises through the gap, the defect's charge goes from +1 to 0, then −1. (+1/0) lies 3.84 eV above the valence-band top and 4.37 eV below the conduction-band bottom. (0/−1) lies 7.07 eV above the valence-band top and 1.14 eV below the conduction-band bottom.", "Counting from the valence-band top, the study from r²SCAN's energies, in HSE06's gap of 4.3 eV, has (+1/0) at 1.63 eV; (0/−1) at 3.68 eV. That puts (+1/0) 2.69 eV and (0/−1) 0.65 eV below HSE06's conduction-band bottom.", "At a charge of +1, its nearest Rh (at first 1.97 Å away) moves about 0.1 Å outwards, and its nearest Sc (at first 2.02 Å away) moves about 0.4 Å outwards. At a charge of 0, with one unpaired electron and 93% of the atoms' spin on one Rh, its nearest Rh (at first 1.97 Å away) moves about 0.1 Å inwards, and its nearest Sc (at first 2.02 Å away) moves about 0.3 Å outwards. At a charge of −1, its nearest Rh (at first 1.97 Å away) moves about 0.55 Å inwards, and its nearest Sc (at first 2.02 Å away) moves about 0.3 Å inwards.", "At a charge of −1, DD-RSH-CAM leaves a force of 0.9 eV/Å, net of any in the perfect cell, on an atom, so that state might gain up to some tenths of an eV by relaxing.", "In the study in r²SCAN, the last electron at a charge of −1 is bound hardly more deeply, if at all, than one that traps itself in the perfect crystal, which gains 1.33 eV with its self-interaction avoided. So it may belong or pass to the host, and that charge may not be stable."]}, "run_times": {"this_property": ["Our DFT code, r²SCAN DFPT permittivity and Born charges with their ground state (8 atoms, 162 k-points, 648-point k-mesh for the field's response in a reduced basis): 2.7 min on 16 vCPUs (AMD EPYC).", "Our DFT code, RPA@r²SCAN dielectric matrix at one q-point with its ground state (8 atoms, 4 k-points, 948 empty bands, 150 eV screening cutoff): 8 s on 16 vCPUs (AMD EPYC).", "Our DFT code, DD-RSH-CAM single point (8 atoms, 98 k-points): 32 s on 16 vCPUs (AMD EPYC).", "Our DFT code, DD-RSH-CAM's screened stand-in single point with band energies (8 atoms, 98 k-points, bands at 3 k-points): 51 s on 16 vCPUs (AMD EPYC).", "Our DFT code, r²SCAN single point (8 atoms, 98 k-points): 6 s on 4 vCPUs (Intel Xeon).", "Our DFT code, HSE06 single point with band energies (8 atoms, 98 k-points, bands at 3 k-points): 28 s on 16 vCPUs (Intel Xeon).", "Our DFT code, r²SCAN single point with band energies (8 atoms, 6×6×6 k-mesh, bands at 4 k-points): 6 s on 4 vCPUs (Intel Xeon).", "Our DFT code, r²SCAN DFPT Γ-point phonons, permittivity and Born charges with their ground state (8 atoms, 162 k-points, 648-point k-mesh for the field's response in a reduced basis): 2.9 min on 16 vCPUs (Intel Xeon).", "pydefect, finite-size charge corrections, 8 runs: 1 to 2 s each on 4 vCPUs (AMD EPYC), summing to 15 s.", "Its runs, timed or not, include those on the perfect crystal, and the semilocal search for the defect's structures."]}}